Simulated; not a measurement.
{"formula": "HfTiRh", "space_group": "I4mm", "property": "electric field gradients and quadrupole couplings", "method": {"name": "r²SCAN", "program": "dft", "known_error": "In our tests on 74 crystals, 83 quadrupole couplings of various elements lay typically 10% from the measured ones, and within 25% four times in five, though small ones can be far off."}, "notes": ["The gradients are for atoms at rest. Vzz is the tensor's principal value of largest size. A coupling is the size of eQVzz/h, for the isotope's tabulated quadrupole moment Q (Stone, IAEA, INDC(NDS)-0833, 2021).", "Spin–orbit coupling is left out, which can move the gradients at and beside Hf. In our tests it moved some heavy elements' by next to nothing, and Bi's in Bi₂Se₃ by over half."], "caution": "Some of these results are doubtful; see the notes after them.", "structure": {"cell": {"a": 3.15, "c": 10.22}, "sites": [["Hf", "2a", 0, 0, 0], ["Ti", "2a", 0, 0, 0.3167], ["Rh", "2a", 0, 0, 0.6664]], "relaxed_in": "r²SCAN", "starting_structure": "a calculated one from the Open Quantum Materials Database"}, "values": {"sites": {"Hf": {"Vzz_1e21_V_per_m2": 5.4, "asymmetry": 0.0, "isotope": "177Hf", "quadrupole_coupling_size_MHz": 440, "highest_NQR_line_MHz": 94.3}, "Ti": {"Vzz_1e21_V_per_m2": 1.21, "asymmetry": 0.0, "Vzz_axis": "along c", "isotope": "49Ti", "quadrupole_coupling_size_MHz": 7.24, "highest_NQR_line_MHz": 1.55}, "Rh": {"Vzz_1e21_V_per_m2": -1.32, "asymmetry": 0.0}}}, "ground_state": {"method": "r²SCAN", "program": "dft", "energy_above_hull_meV_per_atom": 28, "magnetic_order": "none"}, "notes_on_the_results": {"notes": ["At Hf and Rh, a coarser mesh of k-points may change the gradient by up to a quarter, or by 0.04 × 10²¹ V/m² where it is small."]}, "run_times": {"this_property": ["r²SCAN single point with electric field gradients (3 atoms, 21,600 k-points): 29 s on 16 vCPUs (Intel Xeon).", "r²SCAN single point with electric field gradients (3 atoms, 7,776 k-points): 71 s on 4 vCPUs (Intel Xeon).", "Together these used 12 vCPU-minutes."]}}